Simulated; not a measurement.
{"material": "amorphous SiO₂/largely crystalline HfO₂ with an oxide layer of 75% Ti and 25% Bi", "family": "dipole layers between amorphous silica and largely crystalline hafnia", "design": {"dopant": "Ti", "codopant": "Bi", "share": 25}, "added_cations_1e14_per_cm2": {"Bi": 1.81, "Ti": 5.44}, "method": "Learned potentials made this structure. NEP89 quenched the two films, and PET-MAD relaxed them, and then, with every mass set to 25 u, melted the middle of the stack at 5000 K, held it at 3200 K for 4.5 ps, cooled it to 1400 K in 9 ps and then to 100 K, and relaxed it. r²SCAN at 500 eV (PAW, Γ point, dipole correction) then relaxed it for up to 12 steps, towards 0.12 eV/Å. Atoms tagged 0 stayed where the potentials put them, and those tagged 2 moved as one body. The undoped stacks' and crystalline oxides' values were calculated beforehand in the DFT code, with the same PAW files. A threshold shift is the vacuum step of a blank, which is the same stack with a layer of HfO₂, less this stack's.", "check_against_measurements": "This method missed its check: for six elements, differences between mean shifts were 0.32 V off, where 0.25 was allowed and predicting no change gives 0.44. That supports a large change's direction, and not its size. The other quantities are unchecked. No measured shift was compared for Bi. Measured with Ti alone, in other stacks: about +0.25 V for 1 nm of its oxide (Maeng et al., Applied Physics Letters 96, 082905, 2010).", "limits": "There is no silicon channel, gate metal or fixed charge, and the layer was put at the interface by hand. The potentials have no explicit long-range electrostatics. PET-MAD's energies favour large dipoles more than r²SCAN's do, so it probably exaggerates differences between layers. The slab's free faces can set its gap. The melt's height is fixed by an assumed volume for each oxide, which the added thickness mostly repeats.", "note": "This is one small glass. Its step scatters from glass to glass by 0.6 to 1.2 V, depending on the layer, so only the mean of many is a prediction. A state's shares are as the DFT code divides it among the atoms, and another division would give other shares.", "zero_of_the_shifts": "The blank only adds HfO₂ to HfO₂, which should shift nothing, yet its vacuum step lies 0.26 ± 0.05 V from that of the stack with no layer, for an unknown cause. So the zero of these shifts is unsure by about that much, and those from the blank were mostly more negative than the measured ones.", "threshold_shift_of_all_cells_V": {"mean": -0.28, "standard_error": 0.057, "cells": 126, "mean_from_the_stack_with_no_layer": -0.018}, "r2SCAN": {"vacuum_step_hafnia_less_silica_eV": -1.439, "slab_gap_eV": 3.478, "highest_filled_state_shares": {"Si": 0.0, "O": 0.94, "Hf": 0.05, "Ti": 0.01, "Bi": 0.0}, "lowest_empty_state_shares": {"Si": 0.0, "O": 0.19, "Hf": 0.05, "Ti": 0.76, "Bi": 0.0}, "threshold_shift_V": -0.473, "largest_force_left_eV_per_angstrom": 0.114, "dopants": {"Bi": {"effective_coordination_number": 3.64, "oxygen_bond_angstrom": 2.196, "share_of_its_oxygens_on_Si": 0.5, "share_of_its_oxygens_on_Hf": 0.62}, "Ti": {"effective_coordination_number": 4.43, "oxygen_bond_angstrom": 1.877, "share_of_its_oxygens_on_Si": 0.37, "share_of_its_oxygens_on_Hf": 0.67}}, "Si_O_Si_bridges": 40, "oxygens_on_one_Si": 16, "O_O_bonds": 0}, "structure_from_the_learned_potentials": {"cell_angstrom": [10.5, 10.5, 29.0], "elements": "Si Si O O O O Si Si O Si Si Si O O Si O O O O O Si Si Si O Si Si O O Si Si O Si O O O O O Si Si O O O O O O O O O O O Si O Si O O O Si O O O Si O O O O O O O O Si Si O O O O O O O O Hf Hf O Hf Hf O O Hf O O Hf Hf O O O Hf O O O O O O O Hf O O Hf Hf Hf Hf O O Hf Hf O O O Hf Hf O O O O O O Hf O O Hf Hf O O O O Hf O O Hf O O O Hf O Hf O O O Ti O O Ti Ti O O Ti O O O O Ti O O Ti O O Bi O Bi", "tags": "01010001011101111101010101100000111011110001101110110101101000011001101012222211222222211221121212121111111222211221222111212212121221111122111111111111111111111111111", "positions_angstrom": [[0.085, 1.847, 6.219], [1.03, 8.123, 9.256], [5.733, 1.923, 8.882], [1.724, 2.591, 11.463], [9.48, 2.924, 5.588], [9.494, 8.159, 6.159], [8.336, 3.964, 6.215], [9.349, 9.16, 14.826], [6.788, 7.422, 5.93], [3.237, 3.226, 11.379], [6.982, 1.638, 9.81], [5.317, 1.718, 13.396], [6.843, 3.628, 5.64], [3.256, 8.399, 12.715], [2.511, 9.433, 11.723], [3.22, 4.767, 11.863], [8.204, 4.221, 12.452], [1.922, 0.135, 15.323], [8.656, 5.58, 6.111], [8.36, 8.724, 13.591], [0.212, 9.227, 6.51], [0.583, 2.884, 12.601], [4.4, 2.756, 8.487], [3.703, 10.207, 10.915], [8.275, 7.118, 6.591], [8.687, 7.022, 9.712], [1.453, 8.797, 10.666], [4.267, 8.167, 5.148], [3.259, 9.254, 5.898], [3.869, 7.798, 8.266], [1.657, 8.867, 5.787], [5.261, 3.991, 5.901], [8.138, 7.969, 18.225], [8.079, 5.605, 10.183], [1.977, 6.1, 16.924], [4.216, 2.88, 5.276], [5.1, 2.374, 14.89], [7.525, 7.992, 12.413], [8.274, 4.157, 10.838], [3.658, 3.223, 9.821], [1.594, 2.156, 5.67], [10.28, 0.24, 6.023], [2.362, 7.375, 8.694], [4.892, 8.136, 9.494], [10.063, 0.001, 14.23], [8.092, 7.309, 8.211], [8.416, 1.425, 9.095], [2.513, 4.552, 14.749], [7.101, 3.074, 10.564], [3.715, 9.208, 7.469], [1.056, 0.52, 13.993], [8.25, 8.022, 10.937], [5.203, 6.975, 5.827], [1.184, 2.137, 13.93], [8.313, 3.641, 7.796], [6.051, 8.659, 12.188], [6.376, 6.152, 14.296], [0.012, 2.103, 7.821], [10.317, 7.077, 9.575], [4.516, 6.73, 7.267], [3.172, 1.799, 5.947], [5.078, 5.465, 5.202], [3.427, 1.845, 7.558], [9.591, 2.172, 12.554], [9.621, 3.57, 10.056], [3.462, 0.288, 5.391], [4.916, 3.97, 7.514], [4.323, 2.392, 12.299], [6.577, 0.252, 10.538], [9.313, 2.744, 8.689], [8.245, 2.812, 13.27], [0.502, 9.185, 8.129], [7.669, 5.912, 20.097], [4.354, 4.298, 22.039], [1.878, 2.543, 23.797], [4.687, 6.048, 23.851], [9.936, 2.541, 23.852], [1.878, 6.046, 23.798], [5.027, 9.671, 16.398], [9.62, 2.494, 18.462], [3.244, 9.545, 22.324], [7.126, 9.547, 23.796], [5.832, 7.794, 23.426], [0.58, 4.29, 23.427], [4.354, 0.796, 22.04], [1.826, 7.796, 21.838], [0.579, 7.792, 23.425], [2.66, 4.246, 18.449], [0.421, 4.471, 12.758], [0.582, 0.791, 23.427], [8.495, 9.544, 22.324], [0.255, 0.693, 18.137], [7.963, 3.816, 17.838], [9.606, 0.793, 22.039], [4.345, 8.905, 14.416], [7.077, 7.792, 21.838], [2.85, 8.011, 18.109], [1.878, 9.543, 23.797], [5.723, 9.69, 19.69], [7.128, 6.047, 23.798], [5.589, 7.476, 14.739], [2.813, 8.184, 15.412], [4.306, 2.899, 18.702], [5.821, 2.622, 20.067], [2.773, 0.49, 18.086], [1.457, 7.904, 19.732], [1.234, 4.576, 19.859], [3.243, 6.048, 22.324], [5.829, 0.794, 23.426], [4.686, 9.544, 23.851], [7.124, 2.543, 23.796], [3.819, 6.087, 18.23], [9.329, 9.526, 18.374], [9.937, 6.042, 23.849], [1.826, 4.295, 21.841], [0.399, 8.335, 17.857], [8.493, 2.541, 22.325], [8.494, 6.042, 22.324], [4.684, 2.548, 23.852], [5.26, 7.492, 18.552], [3.14, 2.281, 20.161], [4.588, 4.715, 16.772], [9.604, 4.29, 22.04], [0.043, 4.309, 18.231], [3.244, 2.547, 22.324], [7.076, 0.794, 21.84], [10.157, 5.019, 15.687], [5.829, 4.296, 23.427], [4.255, 9.488, 18.337], [7.074, 4.296, 21.841], [0.332, 6.298, 20.027], [1.827, 0.797, 21.839], [9.605, 7.793, 22.037], [6.917, 7.855, 19.673], [0.521, 2.522, 19.947], [8.304, 2.613, 20.143], [6.826, 0.902, 19.741], [2.931, 6.151, 20.103], [4.355, 7.796, 22.037], [9.936, 9.542, 23.851], [1.586, 0.693, 19.802], [5.31, 4.739, 19.119], [1.317, 4.21, 16.551], [2.981, 9.554, 20.189], [8.574, 9.642, 16.175], [0.001, 8.052, 15.167], [8.521, 4.47, 16.078], [2.837, 2.644, 16.553], [7.393, 5.719, 15.486], [5.331, 9.441, 10.717], [4.248, 4.005, 15.209], [0.328, 9.562, 20.048], [8.291, 3.081, 14.873], [7.019, 4.229, 19.712], [8.19, 9.626, 20.178], [6.915, 1.888, 13.053], [7.2, 6.503, 12.942], [1.658, 10.443, 12.633], [1.672, 1.243, 16.735], [5.018, 0.167, 13.686], [0.214, 2.447, 16.549], [1.395, 7.753, 16.399], [5.426, 1.232, 18.029], [5.286, 4.971, 14.063], [1.955, 5.812, 13.108], [8.11, 0.839, 18.131], [6.618, 0.631, 16.244]]}, "structure_after_r2SCAN": {"cell_angstrom": [10.5, 10.5, 29.0], "elements": "Si Si O O O O Si Si O Si Si Si O O Si O O O O O Si Si Si O Si Si O O Si Si O Si O O O O O Si Si O O O O O O O O O O O Si O Si O O O Si O O O Si O O O O O O O O Si Si O O O O O O O O Hf Hf O Hf Hf O O Hf O O Hf Hf O O O Hf O O O O O O O Hf O O Hf Hf Hf Hf O O Hf Hf O O O Hf Hf O O O O O O Hf O O Hf Hf O O O O Hf O O Hf O O O Hf O Hf O O O Ti O O Ti Ti O O Ti O O O O Ti O O Ti O O Bi O Bi", "tags": "01010001011101111101010101100000111011110001101110110101101000011001101012222211222222211221121212121111111222211221222111212212121221111122111111111111111111111111111", "positions_angstrom": [[0.085, 1.847, 6.219], [1.037, 8.138, 9.25], [5.733, 1.923, 8.882], [1.839, 2.618, 11.472], [9.48, 2.924, 5.588], [9.494, 8.159, 6.159], [8.336, 3.964, 6.215], [9.514, 9.198, 14.74], [6.788, 7.422, 5.93], [3.305, 3.342, 11.347], [6.962, 1.616, 9.828], [5.425, 1.852, 13.328], [6.843, 3.628, 5.64], [3.699, 8.56, 12.246], [2.611, 9.566, 11.544], [3.206, 4.898, 11.762], [8.286, 4.208, 12.438], [1.872, 0.106, 15.419], [8.656, 5.58, 6.111], [8.521, 8.674, 13.566], [0.212, 9.227, 6.51], [0.697, 2.887, 12.601], [4.4, 2.756, 8.487], [3.659, 10.443, 10.662], [8.275, 7.118, 6.591], [8.704, 7.036, 9.698], [1.463, 8.865, 10.639], [4.267, 8.167, 5.148], [3.259, 9.254, 5.898], [3.869, 7.798, 8.266], [1.657, 8.867, 5.787], [5.261, 3.991, 5.901], [8.416, 8.144, 18.124], [8.114, 5.62, 10.186], [2.15, 6.363, 16.806], [4.216, 2.88, 5.276], [5.295, 2.5, 14.834], [7.627, 8.044, 12.378], [8.292, 4.16, 10.82], [3.682, 3.303, 9.791], [1.594, 2.156, 5.67], [10.28, 0.24, 6.023], [2.362, 7.375, 8.694], [4.854, 8.164, 9.537], [10.153, 0.028, 14.053], [8.092, 7.309, 8.211], [8.408, 1.426, 9.118], [2.603, 4.815, 14.597], [7.114, 3.074, 10.567], [3.715, 9.208, 7.469], [1.173, 0.497, 13.987], [8.27, 8.089, 10.875], [5.203, 6.975, 5.827], [1.325, 2.11, 13.915], [8.313, 3.641, 7.796], [6.181, 8.786, 12.345], [6.499, 6.146, 14.156], [0.012, 2.103, 7.821], [10.339, 7.084, 9.591], [4.516, 6.73, 7.267], [3.172, 1.799, 5.947], [5.078, 5.465, 5.202], [3.427, 1.845, 7.558], [9.722, 2.167, 12.501], [9.641, 3.578, 10.042], [3.462, 0.288, 5.391], [4.916, 3.97, 7.514], [4.446, 2.617, 12.282], [6.488, 0.246, 10.568], [9.313, 2.744, 8.689], [8.384, 2.792, 13.224], [0.502, 9.185, 8.129], [7.853, 6.111, 19.93], [4.601, 4.523, 21.89], [2.124, 2.768, 23.648], [4.933, 6.273, 23.702], [10.183, 2.766, 23.703], [2.124, 6.27, 23.649], [5.275, 9.821, 16.185], [9.867, 2.719, 18.378], [3.49, 9.77, 22.175], [7.373, 9.771, 23.647], [6.078, 8.019, 23.277], [0.827, 4.515, 23.278], [4.601, 1.021, 21.891], [2.073, 8.02, 21.69], [0.826, 8.016, 23.277], [2.903, 4.43, 18.253], [0.488, 4.463, 12.781], [0.829, 1.016, 23.278], [8.741, 9.769, 22.175], [0.51, 0.927, 18.032], [8.173, 3.981, 17.734], [9.853, 1.017, 21.89], [4.689, 8.947, 14.157], [7.323, 8.016, 21.69], [3.138, 8.292, 17.82], [2.124, 9.768, 23.648], [5.978, 9.899, 19.534], [7.375, 6.271, 23.65], [5.796, 7.463, 14.734], [3.03, 8.252, 14.958], [4.511, 3.04, 18.554], [6.038, 2.819, 19.895], [3.07, 0.878, 17.962], [1.73, 8.129, 19.537], [1.514, 4.807, 19.701], [3.49, 6.272, 22.176], [6.076, 1.019, 23.278], [4.932, 9.769, 23.702], [7.371, 2.768, 23.647], [4.08, 6.304, 18.01], [9.585, 9.713, 18.238], [10.184, 6.267, 23.7], [2.073, 4.519, 21.692], [0.688, 8.599, 17.695], [8.74, 2.766, 22.176], [8.741, 6.267, 22.175], [4.93, 2.772, 23.703], [5.496, 7.707, 18.419], [3.371, 2.534, 20.048], [4.727, 5.002, 16.483], [9.851, 4.515, 21.891], [0.254, 4.544, 18.129], [3.49, 2.771, 22.175], [7.323, 1.018, 21.691], [10.307, 5.178, 15.534], [6.076, 4.52, 23.279], [4.531, 9.74, 18.152], [7.321, 4.52, 21.692], [0.611, 6.536, 19.877], [2.073, 1.021, 21.69], [9.852, 8.018, 21.888], [7.153, 8.063, 19.53], [0.77, 2.748, 19.838], [8.526, 2.821, 20.013], [7.087, 1.102, 19.594], [3.191, 6.38, 19.891], [4.602, 8.021, 21.889], [10.183, 9.766, 23.702], [1.833, 0.913, 19.669], [5.531, 4.902, 18.853], [1.487, 4.474, 16.406], [3.239, 9.772, 19.996], [8.789, 9.756, 16.086], [0.218, 8.149, 15.065], [8.724, 4.509, 15.943], [2.976, 2.884, 16.251], [7.518, 5.626, 15.304], [5.204, 9.443, 10.822], [4.334, 4.138, 15.024], [0.59, 9.767, 19.915], [8.503, 3.025, 14.828], [7.228, 4.429, 19.528], [8.441, 9.858, 20.032], [7.044, 1.877, 13.021], [7.307, 6.528, 12.806], [1.881, 10.362, 12.717], [1.84, 1.487, 16.612], [4.982, 0.329, 13.504], [0.386, 2.69, 16.458], [1.708, 8.035, 16.203], [5.683, 1.382, 17.868], [5.383, 5.023, 13.825], [1.909, 5.949, 12.949], [8.372, 1.043, 17.98], [6.884, 0.803, 16.085]]}, "run_times": ["melt and quench of 2 cells with the learned potential PET-MAD, 64 runs (167 atoms): 2,158 to 6,281 s each on 4 vCPUs (AMD EPYC, Intel Xeon).", "r²SCAN relaxation, 128 runs (167 atoms): 103 to 1,185 s each on 16 vCPUs (AMD EPYC, Intel Xeon).", "HSE06 single point, 4 runs (167 atoms): 488 to 725 s each on 16 vCPUs (AMD EPYC, Intel Xeon)."]}